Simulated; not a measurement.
{"formula": "AlSb", "crystal": "AlSb", "space_group": "F-43m", "property": "how much a point defect lowers the lattice thermal conductivity", "of": {"defect": "Fe on Al's site", "site": "4a (0, 0, 0)", "charge": -1, "unpaired_electrons": 4, "guest's_distance_from_that_site_in_r²SCAN_Å": 0.01, "masses_amu": {"Fe": 55.8, "Al": 27.0}, "1e20_per_cm3_as_percent_of_the_atoms": 0.3}, "series": ["Defects on Al's site in AlSb, at a charge of −1, as scatterers of heat", "Fe on Al's site in AlSb, at each charge, as a scatterer of heat", "Fe on Al's site in different crystals, at a charge of −1, as a scatterer of heat"], "method": {"programs": "VASP 6.6.1 for the forces, phono3py 4.13 for three-phonon scattering and the Boltzmann equation, FourPhonon 1.3 for four-phonon scattering, and our own scripts for the sum over the three lowest branches, isotope scattering (by Tamura's formula), relaxations, force constants and T-matrix", "steps": ["The defect's spin and starting structure were taken from a separate search of ours in VASP, among several structures. By that search's energies in r²SCAN+rVV10, set against HSE06's band edges, this is its stable charge for Fermi levels from 0.77 to 1.68 eV above the valence-band top, in a gap of 1.76 eV.", "It was relaxed in r²SCAN in supercells of 64 and 216 sites, and from r²SCAN's structure in HSE06 and in PBEsol in 64, each at that method's own lattice constants, in a uniform background charge, with its spin held. Since one k-point can distort a defect in the small supercell, r²SCAN relaxed it there with 4 symmetric ones, and the force that one alone then leaves was taken out of the other two methods' relaxations. Its distances and stretching constants are given for the large supercell in r²SCAN, and for the small one in the other two.", "In each of those, force constants were calculated for the guest and its first neighbours, and for any far-moved or spin-bearing atoms and their neighbours, by moves of ±0.02 Å, with symmetry used for equivalent atoms. In r²SCAN's small supercell that was done for the nearest 17 atoms, out to about the second neighbours, and every method takes the outer ones' part from there. HSE06 and PBEsol take the change from the small supercell to the large one from r²SCAN. Further out, to about 12 Å, the change in the force constants comes from the defect's strain and the pure crystal's third-order constants.", "Each phonon's rate of scattering is the T-matrix's, which holds to all orders for one defect in an endless crystal (after Mingo and others, 2010). It's averaged over the defect's orientations, multiplied by the concentration, and added to the phonon's other rates. A rate that is given for a frequency is a weighted mean over the phonons within about 12% of it, each scaled to it as the fourth power (or within about 20% and as the square, for the pure crystal's). So near a sharp resonance it can be far from the rate at that very frequency. Mass and bonds interfere, so their separate parts don't add up to the whole. A resonance here is a frequency at which one scattering channel's phase shift rises through an odd multiple of π/2, where that channel scatters as strongly as it can. It may be sharp or very broad, and is counted only if the shift goes on by at least 0.1π before it falls back. The shifts are found with the crystal's spectrum smoothed over about 0.2% of its highest frequency, so a resonance that needs a sharper feature of that spectrum, such as a flat band's edge, isn't counted. In 200 tests on coarser grids of frequencies and wavevectors, 96% gave the same result within 3%. In the others the lowest resonance moved by up to 60%, or was found on only one grid.", "The pure crystal was relaxed in each method, at 0 K and with no thermal expansion. HSE06's was relaxed in r²SCAN with the hybrid's change in the forces and stress added, as found in a supercell of 64 atoms.", "Its harmonic force constants come from moving each atom by ±0.02 Å, in r²SCAN in a supercell of 216 atoms. HSE06's and PBEsol's are those, plus the method's own difference from r²SCAN in 64 atoms. Each supercell has one k-point, away from Γ, and a cutoff of 420 eV. The dipoles' long-range part has VASP's Born charges in PBEsol, and the electronic permittivity in r²SCAN from our DFT code. It's multiplied by 1.05 in HSE06 and 0.91 in PBEsol, as fitted to their distant force constants.", "Its third- and fourth-order constants were fitted to the forces in small, randomly shaken supercells, in r²SCAN and in PBEsol. HSE06 has no fit of its own. It takes r²SCAN's, with the third order multiplied by 1.04, the ratio of the two methods' cubic forces in one shaken supercell.", "The conductivity is the lattice's alone, with three-phonon, four-phonon and natural isotope scattering, and is a mean over directions unless one is named. Relaxation times were summed over a mesh of 29,791 wavevectors, except in the three lowest branches, which our own script summed over 6,000 distinct ones that crowd towards Γ. There the three- and four-phonon rates are interpolated, with the three-phonon ones near Γ calculated on meshes two and four times as fine. For longer waves than were calculated, both are taken to fall as the square of the frequency. What the full solution of the Boltzmann equation adds to the relaxation times' result was taken from a mesh of 9,261 wavevectors, and the tunnelling between branches was added."], "known_error": "This method missed our pass mark against measurements at 300 K. For 11 impurities that give few free carriers, r²SCAN's added thermal resistivity is typically off by a factor of 1.6, either way, where the mark was 1.5. The worst three are off by 2.5 to 3, and the conductivity itself typically by 22%. Of 21 pairs of their samples that differ clearly, 15 are in the right order. A twelfth impurity gave no result. It's much worse for dopants that give free carriers. For five in Si, 3C-SiC and GaN, the measured added resistivity is typically four times r²SCAN's, and can be far more, probably because the carriers' own scattering is left out. So these values aren't those of a crystal with that many free carriers. The change in the force constants is cut off beyond the nearest atoms, in every method alike. Against r²SCAN's own forces for a frozen sound wave, on ten dopants, that put the bonds' part of the scattering off by about 10% in the middle of the acoustic band, and by a typical factor of 1.5 (2.7 at worst) at the lowest frequencies tested, either way. Against published calculations of 12 defects, r²SCAN's added resistivity is within 40% for nine. For three shallow dopants it's about two to four times smaller than theirs, which we haven't explained."}, "results": {"r²SCAN": {"mean_conductivity_at_300_K_without_free_carriers_W_per_m_K": {"pure": 62.6, "1e17 per cm³": 62.5, "1e18 per cm³": 61.7, "1e19 per cm³": 55.1, "1e20 per cm³": 32.9, "1e21 per cm³": 12.6}, "defects_per_cm3_that_lower_it_by": {"a tenth": 7.9e+18, "half": 1.2e+20}, "with_1e20_defects_per_cm3": {"fall_at_300_K_percent": 47, "added_thermal_resistivity_at_300_K_m_K_per_kW": 14, "conductivity_at_300_K_with_part_of_the_scattering_W_per_m_K": {"the change of mass alone": 54.3, "the change of the bonds alone": 35.6}, "other_conductivities_W_per_m_K": {"at 200 K": {"pure": 104, "with_defects": 45.5}, "at 400 K": {"pure": 42.9, "with_defects": 25.8}, "at 600 K": {"pure": 25.1, "with_defects": 17.7}, "with boundaries that limit free paths to 20 nm, at 300 K": {"pure": 6.33, "with_defects": 4.85}, "with boundaries that limit free paths to 100 nm, at 300 K": {"pure": 17.9, "with_defects": 10.9}, "with boundaries that limit free paths to 1000 nm, at 300 K": {"pure": 42.6, "with_defects": 21.6}}, "below_which_half_of_the_heat_is_carried_by_relaxation_times_at_300_K": {"frequency_THz": {"pure": 1.9}, "free_path_nm": {"pure": 350}}, "mean_scattering_rates_of_phonons_at_300_K_per_ns": {"0.5 THz": {"by_the_defects": 0.057, "by_their_mass_alone": 0.0039, "by_their_bonds_alone": 0.053, "in_the_pure_crystal": 1.5}, "1 THz": {"by_the_defects": 1.4, "by_their_mass_alone": 0.086, "by_their_bonds_alone": 1.2, "in_the_pure_crystal": 2.8}, "1.5 THz": {"by_the_defects": 30, "by_their_mass_alone": 1.1, "by_their_bonds_alone": 15, "in_the_pure_crystal": 8.6}, "2 THz": {"by_the_defects": 56, "by_their_mass_alone": 4.9, "by_their_bonds_alone": 45, "in_the_pure_crystal": 19}, "3 THz": {"by_the_defects": 34, "by_their_mass_alone": 3.4, "by_their_bonds_alone": 30, "in_the_pure_crystal": 14}}}, "lowest_resonance": "none up to 3.7 THz, below which over 90% of the pure crystal's heat is carried", "the_guest's_neighbours": [{"to": "4 Sb", "distance_Å": 2.63, "stretching_constant_eV_per_Å2": 4.7}], "Al's_neighbours_in_the_pure_crystal": [{"to": "4 Sb", "distance_Å": 2.68, "stretching_constant_eV_per_Å2": 5.0}], "principal_stiffnesses_against_moving_that_atom_alone_eV_per_Å2": {"Fe": [6.9, 7.1, 7.1], "Al in the pure crystal": [8.2, 8.2, 8.2]}}, "PBEsol": {"no_result": "Relaxed in PBEsol, in the small supercell, its highest filled level lies only 0.05 eV below the lowest empty one of that spin. Its vibrations would then mix those levels, which force constants don't describe."}}, "structure": {"host": {"cell_in_Å": {"r²SCAN": {"a": 6.184}, "PBEsol": {"a": 6.169}}, "sites_in_r²SCAN": [["Al", "4a", 0.0, 0.0, 0.0], ["Sb", "4c", 0.25, 0.25, 0.25]], "starting_structure": "a measured one from the Crystallography Open Database"}, "the_guest's_place_in_r²SCAN_as_fractions_of_the_cell": [0.001, 0.001, 0.0], "nearby_atoms_in_r²SCAN_in_Å_from_the_guest_with_x_along_a_and_y_in_the_plane_of_a_and_b": [["Fe", 0.0, 0.0, 0.0], ["Sb", 1.51, 1.53, 1.52], ["Sb", -1.52, -1.53, 1.51], ["Sb", -1.52, 1.53, -1.51], ["Sb", 1.51, -1.54, -1.51], ["Al", 3.06, -0.02, -3.05], ["Al", -3.07, 0.02, -3.06], ["Al", 3.06, 0.01, 3.06], ["Al", -3.07, -0.03, 3.06], ["Al", -0.04, 3.09, -3.07], ["Al", 3.07, 3.09, 0.04], ["Al", -3.08, -3.09, 0.04], ["Al", -0.04, -3.09, 3.08], ["Al", 3.07, -3.1, -0.04], ["Al", 0.03, -3.09, -3.08], ["Al", -3.09, 3.08, -0.03], ["Al", 0.03, 3.08, 3.08]]}, "notes": {"on all the methods": ["These values are for this defect alone, spread at random, with no clusters or precipitates. The higher concentrations may be far more than the crystal can dissolve.", "A charged defect comes with free carriers or with other defects that balance its charge, and their own scattering is left out, as is any heat that carriers conduct. For a shallow dopant, the free carriers can scatter more than the dopant does.", "The charge's pull on the ions is included only within the supercell. In 16 tests in r²SCAN, carrying it on to 11 Å by Coulomb's law typically raised the added resistivity by about 10% (from −4 to +21%), so it's probably a little low here, unless other charges screen that pull. The rates at the lowest frequencies typically rose by half, and at most nearly threefold, while some others fell. In 56 more tests it moved the lowest resonance by over 10% in about a tenth, and at most by a factor of two.", "Scattering by the defect's spin, or by its hopping between equivalent distortions, is left out.", "Spin–orbit coupling is left out.", "In r²SCAN, the added resistivity at 1e20 per cm³ changes by 0.75% without the finest mesh of wavevectors, by relaxation times, and by 4.9% if the second neighbours' own force constants come from the strain alone.", "The pure crystal's own force constants and scattering rates were calculated once beforehand, in 218 core-hours, which the runs below leave out.", "VASP prints its BRMIX warning once in a charged cell's first, rough run, since that starts from neutral atoms' density. That one is harmless."]}, "run_times": ["r²SCAN relaxation in VASP, 6 runs (64 to 216 atoms): 1,415 to 4,308 s each on 32 vCPUs (AMD EPYC, Intel Xeon).", "r²SCAN relaxation in VASP (64 atoms): 401 s on 16 vCPUs (AMD EPYC).", "r²SCAN force constants in VASP (64 atoms): 3,750 s on 16 vCPUs (AMD EPYC).", "the change in the force constants, and the supercell's stability, 2 runs: 2 s each on 4 vCPUs (Intel Xeon).", "r²SCAN force constants in VASP, 2 runs (216 atoms): 6,315 to 6,401 s each on 32 vCPUs (AMD EPYC, Intel Xeon).", "the T-matrix, and the Boltzmann equation in phono3py: 276 s on 16 vCPUs (Intel Xeon).", "the scattering's phase shifts, for any resonances: 76 s on 16 vCPUs (Intel Xeon).", "HSE06 relaxation in VASP, 5 runs (64 atoms): 2,376 to 3,243 s each on 32 vCPUs (AMD EPYC, Intel Xeon).", "HSE06 single point, with the orbitals' phases, in VASP (64 atoms): 1,419 s on 32 vCPUs (AMD EPYC).", "HSE06 force constants in VASP (64 atoms): 8,236 s on 32 vCPUs (AMD EPYC).", "a relaxation in VASP, with no result: 8,215 s on 32 vCPUs (Intel Xeon).", "PBEsol relaxation in VASP, 2 runs (64 atoms): 305 to 670 s each on 16 vCPUs (AMD EPYC, Intel Xeon)."]}